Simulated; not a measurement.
{"fragment": "SiI", "formula": "SiI", "face": "HfSi(210)", "about": "Part of a network of reactions for the thermal atomic layer deposition of HfSi on itself. The slab was cut from the crystal at rev-vdW-DF2's lattice (a = 6.878, b = 3.778, c = 5.234 Å), and is 6.0 Å thick, with its lowest 42% of atoms held and Si outermost. In rev-vdW-DF2 it had the lowest surface energy of 39 endings of 9 low-index faces that aren't polar, each in its smallest cell, at chemical potentials midway between those of the film's equilibria with its two neighbouring solids. In rev-vdW-DF2's tests of this slab with Cl, CO and an adatom, a finer k-mesh than the energies' moved an energy of adsorption by up to 0.004 eV (0.2%), a wider cell (where the site was the same) by 0.009 eV (0.5%), and more held layers by 0.07 eV (4.1%), where the percentages are of those energies' mean size.", "method": "Plane-wave PAW DFT. rev-vdW-DF2 made the structures and vibrations, from starts that learned potentials proposed, and r²SCAN+rVV10, optB88-vdW and RPBE are single points on those structures. optB88-vdW is close kin to rev-vdW-DF2, so their agreement shows little, and RPBE has no dispersion, so it binds large fragments too weakly. A star marks what is adsorbed. Each fragment is alone in its cell on a clean face, where a film that grows is crowded and rough. Energies are electronic, with no zero-point energy unless they say so. The slab is Hf24Si24, with its lowest 20 atoms held, in a cell of 1.07 nm² by 22.5 Å, with a dipole correction. Its k-mesh is 2×2 shifted for structures and 3×3 for energies, which are extrapolated from a Gaussian smearing of 0.2 eV. Each energy had a search for lower electronic states. rev-vdW-DF2's also tested for a magnet, and the other methods have spin only where it found one. Free molecules and solids were relaxed in rev-vdW-DF2 too, in cells and meshes of their own, and each method has one cutoff for them and the slab. Atoms count as bonded within 1.22 times the sum of their covalent radii plus 0.1 Å, and hollows of different stacking aren't told apart. Wavenumbers are with the slab held still, so by the reduced mass the stretch of a bond to one of its atoms is too low, by up to about half where that atom is much the lighter.", "search": "The learned potential PET-MAD relaxed 40 starts, which were made by docking it at random sites. It then tried 16 changes to the lowest. Another learned potential relaxed 48 more starts. DFT relaxed 5 of the proposed structures.", "known_errors": ["Against 9 binding energies of H, O and small molecules on Ru, Rh and Ir, derived from measurements, the mean absolute error was 0.33 eV (29% of the mean size) in rev-vdW-DF2, 0.49 (43%) in r²SCAN+rVV10, 0.33 (29%) in optB88-vdW and 0.29 (25%) in RPBE. In rev-vdW-DF2, all of them were too strong. RPBE's error is mostly that of NH₃ and two alkanes, which it binds too weakly or not at all. In rev-vdW-DF2, 7 differences between them of over 0.2 eV (0.61 on average) were 25% off, and 100% had the right sign. So rev-vdW-DF2 missed our pass mark (0.2 eV and 25%, with differences under 50% off and 85% right in sign). Trends between faces are barely tested. No measured case had a halogen, a precursor or a large ligand, or was on Mo or a compound.", "A random 75 early fragments were searched again, about three times as hard and from another seed. In rev-vdW-DF2 that found a state over 0.1 eV lower (3% of a mean formation energy) in 6 of them, by at most 0.8 eV. The larger ones among them had had about 50 to 65 starts on PET-MAD, where later ones have 112."], "first_starts_that_became_something_else_on_PET-MAD": {"I* + Si*": 16}, "formation_energy_eV": {"reaction": "SiH4(g) + HI(g) → SiI* + 2.5 H2(g)", "rev-vdW-DF2": -1.56, "r²SCAN+rVV10": -1.43, "optB88-vdW": -1.52, "RPBE": -0.86, "range": "0.70 eV, 52% of their mean size (0.13 eV without RPBE)", "signs": "agree"}, "in_rev-vdW-DF2": {"bonded": "Si to 2 Hf and 1 Si; I to 1 Hf", "bonds_to_the_slab_Å": {"Si1–Si(s)": [2.38], "Si1–Hf(s)": [2.7, 3.16], "I2–Hf(s)": [2.88]}, "own_bonds_Å": {"Si1–I2": 2.7}, "bader_charge_e": -0.47, "bader_charges_e": {"Si1": -0.03, "I2": -0.44}, "work_function_eV": {"clean": 4.4, "with_it": 4.57}, "d_band_centre_of_the_bonded_atoms_when_clean_eV": 1.42, "largest_move_of_a_slab_atom_Å": 0.2, "wavenumbers_cm-1": "34 59 100 152 230 269", "poses_and_their_eV_above_it_on_the_structures_mesh": [["Si to 2 Hf and 1 Si; I to 1 Hf", 0.0], ["Si to 3 Hf and 1 Si; I to 1 Hf", 0.03], ["Si to 2 Hf and 1 Si; I to 1 Hf", 0.07], ["Si to 3 Hf and 1 Si; I to 1 Hf", 0.15]], "structure_Å": "Si1 0.00 0.00 1.58; I2 -1.38 -2.09 2.57; Hf(s) -0.58 1.00 -0.86; Hf(s) -1.20 -2.24 -0.30; Si(s) 1.35 -1.25 0.06"}, "doubts": ["Some of these results are doubtful; see the notes after them."], "notes_on_the_results": {"doubts": ["In DFT 1 of its 5 starts didn't stay whole, and the lowest of those became I* + Si*, so this minimum may be a high and short-lived one, whose energy is no guide to how strongly the face binds it."]}, "run_times": ["a search for a fragment's poses with the learned potential PET-MAD (50 atoms): 102 s on 16 vCPUs (Intel Xeon).", "relaxations with a learned potential, and not DFT (50 atoms): 4 s on one shared H100.", "rev-vdW-DF2 relaxation of a slab, 6 runs (48 to 50 atoms): 42 to 85 s each on 16 vCPUs (AMD EPYC, Intel Xeon).", "rev-vdW-DF2 single point on a slab, with a search for lower electronic states, 4 runs (48 to 50 atoms): 25 to 547 s each on 16 vCPUs (Intel Xeon).", "r²SCAN+rVV10 single point on a slab, with a search for lower electronic states, 2 runs (48 to 50 atoms): 79 to 90 s each on 16 vCPUs (AMD EPYC).", "optB88-vdW single point on a slab, with a search for lower electronic states, 2 runs (48 to 50 atoms): 36 to 50 s each on 16 vCPUs (AMD EPYC).", "RPBE single point on a slab, with a search for lower electronic states, 2 runs (48 to 50 atoms): 24 to 30 s each on 16 vCPUs (AMD EPYC).", "rev-vdW-DF2 force constants of an adsorbate by finite differences in the DFT code (50 atoms): 130 s on 16 vCPUs (AMD EPYC)."]}